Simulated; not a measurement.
{"formula": "ErNi4Cd", "space_group": "F-43m", "property": "optical response and colour of a metal", "method": {"name": "r²SCAN", "program": "our DFT code", "known_error": "In our tests on 21 metals, its reflectance near 633 nm missed the measured one by 4 percentage points in the median, but by 19 to 28 in copper, TiN and AuAl₂, and in an earlier test by 38 in VN."}, "notes": ["The spectrum is that of independent particles, without local fields or spin–orbit coupling. The free electrons' damping isn't calculated, but taken as 0.1 eV. The transitions between bands are smeared by 0.1 eV, and their lifetimes, which would smooth peaks and dips, are left out.", "A reflectance is a flat surface's at normal incidence, and the colour is that of its mirror reflection in daylight. They and ε are means over polarisations. The film is free-standing and has that mean ε, and the sunlight is AM1.5G. The sphere is far smaller than the wavelength, and a value for a range is a mean over photon energy.", "The 4f electrons of Er are held in the core, so every transition from or to them is missing.", "The lowest plasmon is taken as the first energy at which ε₁ rises through zero with an ε₂ under 2, or under 5 if that zero is sharp. The strongest peak of energy loss can lie far higher. Over 8 eV ε₁ often grazes zero, so the plasmon can be many eV wide, and another zero could have counted. Its energy hasn't been tested against measurement.", "The remaining notes are on the crystal's structure and ground state.", "Er is calculated as trivalent, with its 4f electrons held in the core, so their moment and levels are left out. Its PAW file is pslibrary's, regenerated with an added f projector that was set by agreement with VASP."], "caution": "The crystal's structure or ground state is in some doubt; see the notes after the results.", "structure": {"cell": {"a": 6.927}, "sites": [["Er", "4a", 0, 0, 0], ["Ni", "16e", 0.624, 0.624, 0.624], ["Cd", "4c", 0.25, 0.25, 0.25]], "relaxed_in": "r²SCAN", "starting_structure": "a calculated one from the Materials Project"}, "values": {"unscreened_plasma_energy_of_free_electrons_eV": 3.73, "lowest_plasmon_eV": 9.01, "interband_onset_eV": null, "reflectance_percent": {"450 nm": 46, "550 nm": 62, "633 nm": 68, "650 nm": 69}, "permittivity_at_633_nm": {"ε1": -12, "ε2": 18}, "interband_ε2": {"0.5 eV": 70, "0.75 eV": 77, "1 eV": 41, "1.25 eV": 41, "1.5 eV": 32, "2 eV": 17, "3 eV": 9.3, "5 eV": 7.2}, "plasmonic_quality_−ε1/ε2_at_633_nm": 0.68, "colour_CIELAB": {"L*": 82, "a*": 0, "b*": 14, "C*": 14}, "sunlight_absorbed_by_an_opaque_piece_percent": 37, "daylight_through_a_10_nm_film_percent": 30, "absorption_of_a_small_sphere_in_water_um2_per_um3": {"400 to 700 nm": 22, "700 to 1350 nm": 4.0}, "mean_interband_ε2_from_800_to_2500_nm": 53}, "ground_state": {"method": "r²SCAN", "program": "our DFT code", "energy_above_hull_meV_per_atom": 0, "magnetic_order_without_4f_moments": "none", "kind_of_order_is_decided_in_this_method": false}, "notes_on_the_results": {"notes": ["The mean ε₁ first rises through zero at 0.39 eV, but with an ε₂ of 64 that is too damped to count as a plasmon. The lowest zero that is sharp, or has little loss, is the plasmon at 9.01 eV.", "Up to 8 eV, the mean ε₂ of the transitions between bands has local peaks of 89 at 0.6 eV, 13 at 4.3 eV and 8.9 at 5.4 eV. It is already over 1 at 0.3 eV, the lowest energy that is looked at, so no onset is given. A clear window, in which it stays under 1 just above the plasmon, is looked for only where the plasmon lies under 5 eV.", "Between 0.5 and 5 eV, a small sphere of it in water absorbs with its most prominent peak at 4.76 eV, where its cross-section for each volume is 69 μm² per μm³ and ε is −1.8 + 7.0i. The sphere's plasmon needs ε₁ near −3.5 and a small ε₂.", "The remaining notes are on the crystal's structure and ground state.", "A rougher run with a net moment of 1 μB held in the primitive cell lay 6.0 meV per atom lower, so a state with moments probably lies lower."]}, "run_times": {"this_property": ["Our DFT code, r²SCAN single point with independent-particle optics (6 atoms, 9×9×9 k-mesh, 52 empty bands): 2.9 min on 4 vCPUs (AMD EPYC)."]}}